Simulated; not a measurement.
{"formula": "NbVMo3", "space_group": "Cmcm", "property": "orbital make-up of the electronic states", "method": {"name": "r²SCAN, with Löwdin's projections of the states", "program": "our DFT code", "known_error": "In our tests on 61 crystals, our DFT code and VASP agreed within 0.05 eV on a centre and 1 point on a share nine times in ten, but another choice of orbitals often changes a share by 10 to 60% of itself, and typically moves a centre by 0.1 eV, or by 0.3 for an early metal's d and 0.7 for a metal's p."}, "notes": ["Our DFT code projects the states on free atoms' orbitals, made orthogonal by Löwdin's method, and our own script averages over energy, so counts and shares are approximate.", "A shell's centre is the mean energy of the middle 80% of its filled states, over all its element's atoms, and its marks are the means around their 10% and 90% points. Its count includes its share of the bonds, so a formally empty shell has one too.", "Energies are from the Fermi level, and states are counted down to −17 eV. A shell may have gaps between its marks, so its centre is a mean and needn't be a level. Weight in a distant band can pull a mark far out, and the centre too.", "Densities of states are of both spins, and are converged to about 5%, except beside narrow peaks and in dips. Those at the Fermi level are averaged over about 0.1 eV, so beside a steep edge they take in its tail.", "The rest of the states lies in shells that aren't named, such as most elements' outer s, or in no orbital, as between the atoms. Most metals' empty p shells aren't projected on, so their neighbours' counts and shares take in part of that weight."], "values": {"filled_shells": {"Nb 4d": {"electrons_per_atom": 4.2, "centre_eV": -2.28, "lower_mark_eV": -4.1, "upper_mark_eV": -0.6}, "V 3d": {"electrons_per_atom": 3.8, "centre_eV": -1.68, "lower_mark_eV": -3.5, "upper_mark_eV": -0.5}, "Mo 4d": {"electrons_per_atom": 5.2, "centre_eV": -2.31, "lower_mark_eV": -4.0, "upper_mark_eV": -0.7}}, "states_at_the_fermi_level_per_eV_per_atom": 0.57, "mean_states_per_eV_per_atom_in_ranges_from_the_fermi_level": {"−1.5 to 0 eV": 1.19, "−0.3 to 0 eV": 0.62, "0 to 0.3 eV": 0.48, "0 to 1.5 eV": 0.66}, "shares_at_the_fermi_level_percent": {"Mo 4d": 47, "V 3d": 18, "Nb 4d": 16, "the rest": 18}, "states_at_the_fermi_level_per_eV_per_atom_of_its_element": {"Nb 4d": 0.46, "V 3d": 0.52, "Mo 4d": 0.44}}, "structure": {"cell": {"a": 4.443, "b": 15.691, "c": 4.452}, "sites": [["Nb", "4c", 0, 0.0527, 0.25], ["V", "4c", 0, 0.2493, 0.25], ["Mo", "4c", 0, 0.4466, 0.25], ["Mo", "4c", 0, 0.6537, 0.25], ["Mo", "4c", 0, 0.8472, 0.25]], "relaxed_in": "r²SCAN", "starting_structure": "a calculated one from the Alexandria database"}, "ground_state": {"method": "r²SCAN", "program": "our DFT code", "energy_above_hull_meV_per_atom": 33, "magnetic_order": "none"}, "notes_on_the_results": {"notes": ["Within 1.5 eV of the Fermi level the density of states, per eV and atom and averaged over about 0.1 eV, is highest (1.67) at −0.85 eV. It stays above half of that from −2.78 to −0.43 eV, which reaches beyond those 1.5 eV. Within 1.5 eV of the Fermi level it is lowest (0.41) at +0.30 eV."]}, "run_times": {"this_property": ["Our DFT code, r²SCAN single point with density of states (10 atoms, 8×8×8 k-mesh, 15×15×15 k-mesh for the density of states): 42 s on 16 vCPUs (AMD EPYC)."]}}